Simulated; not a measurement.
{"formula": "Ta4CN3", "space_group": "Pm-3m", "property": "core-level shift in X-ray photoemission", "of": {"line": "Ta 4f", "reference": "tantalum, in space group 229"}, "method": {"name": "r²SCAN without spin–orbit coupling, with a core electron lifted to the Fermi level on one atom in a supercell of 32 atoms, and the valence electrons relaxed (ΔSCF). Our own script subtracts the reference crystal's result", "program": "VASP 6.6.1", "known_error": "In our tests on 43 lines of metals it missed the measured shifts by 0.3 eV on average, and Pd's and Pt's in intermetallics were about 0.6 too high."}, "notes": ["The sites of Ta are numbered as the structure lists them, and a value without a site is the mean over its atoms.", "A positive shift is a higher binding energy than the reference's. The initial-state part is from the level's depth in the ground state, and the screening part is positive where the hole is screened less well than in the reference. Satellites, vibrations and surfaces are left out.", "The level's depth is from the crystal's own cell, and the screening part from two runs of the supercell with the same settings, with the hole and without. There the hole's atom is a species of its own, and the others may have softer PAW files.", "The reference was calculated at its measured structure."], "values": {"binding_energy_from_the_fermi_level_eV": 23.89, "binding_energy_shift_eV": 2.29, "initial_state_part_eV": 2.37, "screening_part_eV": -0.08, "binding_energy_from_the_fermi_level_by_site_eV": {"Ta1": 24.02, "Ta2": 23.85}, "binding_energy_shift_by_site_eV": {"Ta1": 2.42, "Ta2": 2.25}, "initial_state_part_by_site_eV": {"Ta1": 2.58, "Ta2": 2.3}, "screening_part_by_site_eV": {"Ta1": -0.16, "Ta2": -0.05}, "counted_from": "the Fermi level", "reference_counted_from": "the Fermi level"}, "structure": {"cell": {"a": 4.412}, "sites": [["Ta", "1a", 0, 0, 0], ["Ta", "3c", 0, 0.5, 0.5], ["C", "1b", 0.5, 0.5, 0.5], ["N", "3d", 0.5, 0, 0]], "relaxed_in": "r²SCAN", "starting_structure": "an ordered model of a disordered alloy, made by putting other elements into a structure from the Materials Project or the Crystallography Open Database and relaxing it with the learned potential PET-OMat"}, "ground_state": {"method": "r²SCAN", "program": "our DFT code", "energy_above_hull_meV_per_atom": 284, "magnetic_order": "none"}, "run_times": {"this_property": ["VASP, r²SCAN ground state with its core levels, 2 runs: 19 s (1 atom, 23×23×23 k-mesh) and 38 s (8 atoms, 11×11×11 k-mesh) on 16 vCPUs (AMD EPYC).", "VASP, r²SCAN ΔSCF core-level binding energy from a ground state and a core-hole run, 3 runs (4×4×4 k-mesh): from 2.1 min (32 atoms) to 5.0 min (27 atoms) on 16 vCPUs, summing to 9.5 min.", "Together these used 2.8 vCPU-hours.", "Its runs, timed or not, include those on its reference."]}}